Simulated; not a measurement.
{"formula": "Na3VO2S2", "space_group": "Pbca", "property": "orbital make-up of the electronic states", "method": {"name": "r²SCAN, with Löwdin's projections of the states", "program": "our DFT code", "known_error": "In our tests on 61 crystals, our DFT code and VASP agreed within 0.05 eV on a centre and 1 point on a share nine times in ten, but another choice of orbitals often changes a share by 10 to 60% of itself, and typically moves a centre by 0.1 eV, or by 0.3 for an early metal's d and 0.7 for a metal's p."}, "notes": ["Our DFT code projects the states on free atoms' orbitals, made orthogonal by Löwdin's method, and our own script averages over energy, so counts and shares are approximate.", "A shell's centre is the mean energy of the middle 80% of its filled states, over all its element's atoms, and its marks are the means around their 10% and 90% points. Its count includes its share of the bonds, so a formally empty shell has one too.", "What a shell has below the lowest energy that is counted, as in the 2s bands of N, O and F, is left out, so its count can be short.", "Energies are from the valence-band top, and states are counted down to −12 eV. A shell may have gaps between its marks, so its centre is a mean and needn't be a level. Weight in a distant band can pull a mark far out, and the centre too.", "The shares of the highest filled and the lowest empty state are means over any states that are degenerate with them. Those within 0.3 eV can differ, since a flatter band nearby can outweigh that state.", "The rest of the states lies in shells that aren't named, such as most elements' outer s, or in no orbital, as between the atoms. Most metals' empty p shells aren't projected on, so their neighbours' counts and shares take in part of that weight.", "The remaining notes are on the crystal's structure and ground state.", "In a chromate or an alkali metal's vanadate, the gap in r²SCAN can be too wide, as four were by 15 to 23% in our tests."], "values": {"filled_shells": {"V 3d": {"electrons_per_atom": 3.3, "centre_eV": -3.08, "lower_mark_eV": -4.4, "upper_mark_eV": -1.4}, "O 2p": {"electrons_per_atom": 4.9, "centre_eV": -2.94, "lower_mark_eV": -3.8, "upper_mark_eV": -1.2}, "S 3p": {"electrons_per_atom": 5.0, "centre_eV": -1.11, "lower_mark_eV": -2.3, "upper_mark_eV": -0.1}}, "shares_within_0.3_eV_of_the_valence_band_top_percent": {"S 3p": 88, "O 2p": 8, "V 3d": 2, "the rest": 2}, "shares_within_0.3_eV_of_the_conduction_band_bottom_percent": {"V 3d": 65, "S 3p": 17, "O 2p": 10, "the rest": 8}, "shares_of_the_highest_filled_state_percent": {"S 3p": 89, "O 2p": 7, "V 3d": 2, "the rest": 2}, "shares_of_the_lowest_empty_state_percent": {"V 3d": 66, "S 3p": 16, "O 2p": 9, "the rest": 10}}, "structure": {"cell": {"a": 5.91, "b": 17.563, "c": 11.61}, "sites": [["Na", "8c", 0.1391, 0.0485, 0.1713], ["Na", "8c", 0.2117, 0.7383, 0.1221], ["Na", "8c", 0.2391, 0.5995, 0.8721], ["V", "8c", 0.1645, 0.1117, 0.4415], ["O", "8c", 0.118, 0.6153, 0.0628], ["O", "8c", 0.2422, 0.5385, 0.3619], ["S", "8c", 0.205, 0.7186, 0.3714], ["S", "8c", 0.2309, 0.6018, 0.6236]], "relaxed_in": "r²SCAN", "starting_structure": "a measured one from the Crystallography Open Database"}, "ground_state": {"method": "r²SCAN", "program": "our DFT code", "energy_above_hull_meV_per_atom": 0, "magnetic_order": "none"}, "run_times": {"this_property": ["Our DFT code, r²SCAN single point with density of states (64 atoms, 45 k-points, 200-point k-mesh for the density of states): 3.1 min on 16 vCPUs (AMD EPYC)."]}}